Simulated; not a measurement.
{"formula": "MgSe", "space_group": "P6_3mc", "property": "point defect", "of": {"defect": "interstitial Mg"}, "method": {"name": "HSE06 supercell at one k-point, with the atoms held where r²SCAN+rVV10 left them after a search in PBEsol, and corrected for its size", "program": "VASP 6.6.1, with our DFT code for the band gap and the permittivities, and pydefect 0.10.1 for the correction", "known_error": "This sort of defect wasn't checked systematically, but donors' levels deeper than 0.1 eV were 0.3 eV from measured ones on average, and anion vacancies' 0.5 eV."}, "notes": ["Charges from +2 to 0 were calculated, in a supercell of 48 atoms whose images lie 10.8 Å apart. There, at one mean-value k-point, away from Γ, VASP relaxed eight defect structures with PBEsol, and then, with r²SCAN+rVV10, the best at each charge that the defect held. A relaxation stops, often at its first step in the second functional, once it is predicted to gain under 4 meV more in the first or 8 meV in the second, and that gain is counted. One that runs out of steps may have up to 50 meV left. The size correction (after Kumagai and Oba) uses a static permittivity of 6.5 to 7.0 by axis.", "Only the nearest neighbours are listed, so longer bonds may be left out.", "The remaining notes are on the crystal's structure and ground state.", "A real form can lie above another if it is made at high pressure or temperature. DFT can also misrank two forms, as r²SCAN puts rutile above anatase, and hcp Co above bcc.", "The gap in r²SCAN+rVV10 is typically 20 to 30% too narrow, by our tests."], "caution": "Some of these results are doubtful; see the notes after them.", "structure": {"cell": {"a": 4.208, "c": 6.791}, "sites": [["Mg", "2b", "1/3", "2/3", 0], ["Se", "2b", "1/3", "2/3", 0.3787]], "relaxed_in": "r²SCAN+rVV10", "starting_structure": "a calculated one from the Materials Project"}, "values": {"host_band_gap_eV": 3.69, "stable_charges": [2, 1, 0], "further_charges_may_be_stable": true, "transition_levels": [{"charges": "+2/+1", "above_valence_band_eV": 3.08, "below_conduction_band_eV": 0.6}, {"charges": "+1/0", "above_valence_band_eV": null, "below_conduction_band_eV": null}]}, "ground_state": {"method": "r²SCAN+rVV10", "program": "our DFT code", "energy_above_hull_meV_per_atom": 19, "magnetic_order": "none"}, "notes_on_the_results": {"notes": ["VASP then ran HSE06 on four of the defect's structures and on the perfect cell, with the atoms held. Those are the states that were stable in r²SCAN or might become so, and the hybrid hasn't tested any other charge. The valence-band top is the perfect cell's highest level, moved by r²SCAN's step from its k-point to the true top, and the gap of 3.7 eV is HSE06's by our DFT code.", "A carrier that is widely spread in r²SCAN isn't shown to be localised in the hybrid. In so small a cell its exchange with itself and the size correction then make its level too deep, so that isn't settled.", "As the Fermi level rises through the gap, the defect's charge goes from +2 to +1, then 0. (+2/+1) lies 3.08 eV above the valence-band top and 0.60 eV below the conduction-band bottom. (+1/0) isn't settled, and came out 3.32 eV above the valence-band top and 0.36 eV below the conduction-band bottom. No negative state was found to be stable in the gap.", "Counting from the valence-band top, the study from r²SCAN+rVV10's energies, in the same gap, has (+2/+1) at 2.73 eV; (+1/0) not settled. That study's energy at a charge of +1 isn't plain r²SCAN's, whose self-interaction tends to spread a carrier. The trapped electron's energy is taken from its orbital, as calculated in the same structure without that carrier. Not all of that study's levels are settled.", "At a charge of +2, it has 6 Se at 2.71 to 2.89 Å and 3 Mg at 3.01 Å. At a charge of +1, with one unpaired electron and 40% of the atoms' spin on one Mg, it has 3 Se at 2.67 Å and 3 Mg at 2.96 Å. At a charge of 0, it has 3 Se at 2.61 Å and 6 Mg at 2.84 to 3.14 Å.", "With self-interaction taken out, the study in r²SCAN traps an electron 0.95 eV from the conduction-band bottom, at a charge of +1. Methods can differ by half an eV or more on such a carrier, even on one structure.", "No run was made at a negative charge, since the search stops where PBEsol shows no level of the defect's own for more electrons, so such a state isn't ruled out.", "HSE06 often makes so wide a gap too narrow, by a few tenths of an eV or, in the widest, by over 2 eV, so levels may lie further from one edge or both than is given, and one just inside the true gap may be missed.", "The remaining notes are on the crystal's structure and ground state.", "The crystal lies 19 meV per atom above another structure of this formula, a measured one (COD 9008673) in space group Fm-3m."]}, "run_times": {"this_property": ["Our DFT code, r²SCAN single point, 2 runs (4 atoms): 3 s (144 k-points) and 4 s (486 k-points) on 4 vCPUs (AMD EPYC).", "Our DFT code, r²SCAN single point with band energies, 3 runs (4 atoms): from 2 s (144 k-points, bands at 3 k-points) to 5 s (144 k-points, bands at 64 k-points) on 4 vCPUs (AMD EPYC), summing to 10 s.", "Our DFT code, HSE06 single point with band energies (4 atoms, 75 k-points, bands at 1 k-point): 11 s on 16 vCPUs (Intel Xeon).", "Our DFT code, r²SCAN DFPT Γ-point phonons, permittivity and Born charges with their ground state (4 atoms, 144 k-points, 144-point k-mesh for the field's response in a reduced basis): 48 s on 4 vCPUs (AMD EPYC).", "pydefect, finite-size charge corrections, 15 runs: 2 to 3 s each on 4 vCPUs, summing to 36 s.", "Its runs, timed or not, include those on the perfect crystal, and the semilocal search for the defect's structures."]}}